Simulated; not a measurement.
{"formula": "Ba2LuUO6", "space_group": "Fm-3m", "property": "Bader charges", "method": {"name": "r²SCAN+U (U = 1 eV on uranium), with Bader's analysis of the density", "program": "our DFT code", "known_error": "In our tests on over 100 crystals, our DFT code's and VASP's mean charges of an element differed by 0.01 e in the median, and by about 0.3 e at most, in perchlorates, where our DFT code's match a calculation with all the electrons."}, "notes": ["A Bader charge is not an oxidation state: in a salt it's usually smaller, and in an alloy it also counts how the atoms share the space.", "Our own script averages the atoms' charges, and gives any maximum of the density on a bond between two like atoms of a non-metal or metalloid to those atoms.", "The values leave out spin–orbit coupling.", "The remaining notes are on the crystal's structure and ground state.", "The ground state's moments on uranium are the spins alone, without the orbital moments that spin–orbit coupling brings. The real moments on uranium, and their order, may be quite different, or they may vanish.", "In our tests on UO₂, CeO₂ and CeF₃, the gap in r²SCAN+U was about 1 to 3 eV too narrow (against the measured gaps in Chen and Kaltsoyannis, J. Phys. Chem. C 126, 11426, 2022; Lukens et al., Chemical Science, 2023; and Itoh et al., Journal of Luminescence, 2009).", "With spin–orbit coupling a gap in r²SCAN+U is usually too narrow, so it needn't be nearer the real one than the gap without.", "r²SCAN+U can choose the wrong magnetic order, or give one to a crystal that really has none."], "values": {"mean_charges_e": {"Ba": 1.59, "Lu": 2.18, "U": 2.76, "O": -1.35}, "mean_basin_volumes_Å3": {"Ba": 24.2, "Lu": 11.4, "U": 14.7, "O": 14.8}}, "structure": {"cell": {"a": 8.672}, "sites": [["Ba", "8c", 0.25, 0.25, 0.25], ["Lu", "4a", 0, 0, 0], ["U", "4b", 0.5, 0.5, 0.5], ["O", "24e", 0.2526, 0, 0]], "relaxed_in": "r²SCAN+U (U = 1 eV on uranium)", "starting_structure": "a calculated one from the Materials Project"}, "ground_state": {"method": "r²SCAN+U", "program": "our DFT code", "energy_above_hull_meV_per_atom": 16, "magnetic_order": "antiferromagnetic"}, "notes_on_the_results": {"notes": ["The remaining notes are on the crystal's structure and ground state.", "The crystal lies 16 meV per atom above another structure of this formula, one from our own calculations in space group P2_1/c."]}, "run_times": {"this_property": ["Our DFT code, r²SCAN+U single point with Bader charges (20 atoms, 108 k-points, spin-polarised): 47 s on 16 vCPUs (Intel Xeon)."]}}